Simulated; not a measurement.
{"formula": "Pt7InSb2", "space_group": "I4/mmm", "property": "electric field gradients and quadrupole couplings", "method": {"name": "r²SCAN", "program": "dft", "known_error": "These runs use's own PAW data, which differ from the ground state's."}, "notes": ["The gradients are for atoms at rest. Vzz is the tensor's principal value of largest size. A coupling is the size of eQVzz/h, for the isotope's tabulated quadrupole moment Q (Stone, IAEA, INDC(NDS)-0833, 2021). A site's number counts its element's sites in the structure's order.", "Spin–orbit coupling is left out, which can move the gradients at and beside Pt, In and Sb. In our tests it moved some heavy elements' by next to nothing, and Bi's in Bi₂Se₃ by over half."], "caution": "Some of these results are doubtful; see the notes after them.", "structure": {"cell": {"a": 3.985, "c": 22.744}, "sites": [["Pt", "2a", 0, 0, 0], ["Pt", "4d", 0, 0.5, 0.25], ["Pt", "8g", 0, 0.5, 0.0901], ["In", "2b", 0, 0, 0.5], ["Sb", "4e", 0, 0, 0.1687]], "relaxed_in": "r²SCAN", "starting_structure": "a calculated one from the Alexandria database"}, "values": {"sites": {"Pt1": {"Vzz_1e21_V_per_m2": -10.2, "asymmetry": 0.0, "Vzz_axis": "along c"}, "Pt2": {"Vzz_1e21_V_per_m2": 17.5, "asymmetry": 0.0, "Vzz_axis": "along c"}, "Pt3": {"Vzz_1e21_V_per_m2": 12.9, "asymmetry": 0.09, "Vzz_axis": "along c"}, "In": {"Vzz_1e21_V_per_m2": -0.43, "asymmetry": 0.0, "isotope": "115In", "quadrupole_coupling_size_MHz": 7.96, "highest_NQR_line_MHz": 1.33}, "Sb": {"Vzz_1e21_V_per_m2": -3.78, "asymmetry": 0.0, "isotope": "121Sb", "quadrupole_coupling_size_MHz": 49.6, "highest_NQR_line_MHz": 14.9}}}, "ground_state": {"method": "r²SCAN", "program": "dft", "energy_above_hull_meV_per_atom": 13, "magnetic_order": "none"}, "notes_on_the_results": {"notes": ["By Löwdin's projections in the DFT code, Pt1's d orbitals hold 9.12 electrons, and dxy + dx²−y² − (dxz + dyz)/2 − dz² is −0.01, with z along the axis of Vzz; Pt2's d orbitals hold 9.11 electrons, and dxy + dx²−y² − (dxz + dyz)/2 − dz² is −0.04, with z along the axis of Vzz; Pt3's d orbitals hold 9.07 electrons, and dxy + dx²−y² − (dxz + dyz)/2 − dz² is −0.02, with z along the axis of Vzz. These counts move charge from anions to cations, so they compare only between sites with like neighbours, and to about 0.03 electron. A positive imbalance makes Vzz more positive, but uneven p orbitals, which aren't counted, often outweigh it.", "The gradient at Pt1, Pt2 and Pt3 is what is left of large parts that cancel.", "At In and Sb, a coarser mesh of k-points may change the gradient by up to a quarter, or by 0.04 × 10²¹ V/m² where it is small.", "We haven't compared a gradient at Pt1, Pt2 and Pt3 with measurement, so the known error doesn't cover it."]}, "run_times": {"this_property": ["r²SCAN single point with electric field gradients (10 atoms, 2,304 k-points): 1.7 min on 4 vCPUs (Intel Xeon).", "r²SCAN single point with electric field gradients on a coarser k-mesh as a check (10 atoms, 1,024 k-points): 41 s on 4 vCPUs (Intel Xeon).", "r²SCAN single point (10 atoms, 675 k-points): 48 s on 4 vCPUs (AMD EPYC).", "Together these used 13 vCPU-minutes."]}}